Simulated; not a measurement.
{"formula": "GdPdSb", "space_group": "P6_3mc", "property": "Mössbauer parameters", "of": {"nucleus": "155Gd"}, "method": {"name": "r²SCAN", "program": "dft", "known_error": "In our tests its isomer shifts missed 17 measured ones by 0.02 mm/s on average, of a range of 0.7."}, "notes": ["The parameters are for atoms at rest. Velocities are for the γ ray of 86.5 keV. The coupling is eQVzz, for the ground level's tabulated quadrupole moment Q of +1270 mb (Stone, IAEA, INDC(NDS)-0833, 2021).", "The isomer shift is against a source in SmPd₃, from the density at the nucleus by a straight line that is fitted to the measured shifts of 17 sites. Thirteen of those sites are in closely related silicides, and none is in an oxide. In our tests on three metals, Vzz was 0.4 to 1.6 times the measured one.", "Spin–orbit coupling is left out, which can move the gradients at and beside Gd and Sb. In our tests it moved some heavy elements' by next to nothing, and Bi's in Bi₂Se₃ by over half.", "The gradients are those of the magnetic state, whose order, uneven filling of the orbitals or slight distortion can give a site a gradient or an asymmetry that the structure's symmetry forbids.", "The remaining notes are on the crystal's structure and ground state.", "A real form can lie above another if it is made at high pressure or temperature. DFT can also misrank two forms, as r²SCAN puts rutile above anatase, and hcp Co above bcc.", "r²SCAN can choose the wrong magnetic order in a metal."], "caution": "The crystal's structure or ground state is in some doubt; see the notes after the results.", "structure": {"cell": {"a": 4.595, "c": 7.511}, "sites": [["Gd", "2a", 0, 0, 0], ["Pd", "2b", "1/3", "2/3", 0.1719], ["Sb", "2b", "1/3", "2/3", 0.7732]], "relaxed_in": "r²SCAN", "starting_structure": "a calculated one from the Materials Project"}, "values": {"sites": {"Gd": {"isomer_shift_mm_per_s": 0.51, "quadrupole_coupling_mm_per_s": 1.13, "Vzz_1e21_V_per_m2": 2.56, "asymmetry": 0.0, "Vzz_axis": "along c"}}}, "ground_state": {"method": "r²SCAN", "program": "dft", "energy_above_hull_meV_per_atom": 43, "magnetic_order": "antiferromagnetic", "kind_of_order_is_decided_in_this_method": false}, "notes_on_the_results": {"notes": ["No hyperfine field is given, since in our tests at Eu and Gd its contact part was 3 to 8 times the whole measured field.", "The remaining notes are on the crystal's structure and ground state.", "The crystal lies 43 meV per atom above another structure of this formula, one built by analogy with a form of YPdSb, in space group F-43m.", "The magnetic order is undecided, since the lowest states are too close to rank with confidence."]}, "run_times": {"this_property": ["r²SCAN single point with electric field gradients, 2 runs (12 atoms, spin-polarised): 72 s (320 k-points) and 1.9 min (672 k-points) on 16 vCPUs (AMD EPYC)."]}}